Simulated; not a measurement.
{"fragment": "Si2Cl6", "formula": "Si2Cl6", "covered_by": "O*, 20 in the cell, or 14.8 a nm²", "face": "Mo₃Si(110)", "about": "Part of a network of reactions for the thermal atomic layer deposition of Mo3Si on itself. The slab was cut from the crystal at rev-vdW-DF2's lattice (a = 4.891 Å), and is 6.7 Å thick, with its lowest 44% of atoms held and Si outermost. In rev-vdW-DF2 it had the lowest surface energy of 15 endings of 5 low-index faces that aren't polar, each in its smallest cell, at chemical potentials midway between those of the film's equilibria with its two neighbouring solids. In rev-vdW-DF2's tests of this slab with Cl, CO and an adatom, a finer k-mesh than the energies' moved an energy of adsorption by up to 0.008 eV (0.5%), a wider cell (where the site was the same) by 0.005 eV (0.3%), and more held layers by 0.05 eV (3.1%), where the percentages are of those energies' mean size.", "method": "Plane-wave PAW DFT in our DFT code. rev-vdW-DF2 made the structures and vibrations, from starts that learned potentials proposed, and r²SCAN+rVV10, optB88-vdW and RPBE are single points on those structures. optB88-vdW is close kin to rev-vdW-DF2, so their agreement shows little. RPBE has no dispersion, so it binds large fragments too weakly, to the slab and to each other. A star marks what is adsorbed. Energies are electronic, with no zero-point energy unless they say so. PET-MAD ran with D3 dispersion. The slab is Mo48Si24, with its lowest 32 atoms held, in a cell of 1.35 nm² by 27.5 Å, with a dipole correction. Its k-mesh is 2×2 shifted for structures and 3×3 shifted for energies, which are extrapolated from a Gaussian smearing of 0.2 eV. Each energy had a search for lower electronic states. rev-vdW-DF2's also tested for a magnet, and the other methods have spin only where it found one. In a bond or a structure the slab's atoms are marked (s) and the layer's (l), and z is from the slab's highest atom under the layer alone. Atoms count as bonded within 1.22 times the sum of their covalent radii plus 0.1 Å, and hollows of different stacking aren't told apart. Wavenumbers are with the slab held still, so by the reduced mass the stretch of a bond to one of its atoms is too low, by up to about half where that atom is much the lighter. The layer is held still too, so the stretch of a heavy atom's bond to one of its light atoms can be several times too low. The layer's copies are spectators, and whatever the equation names is added to them. Every structure has that same count, which stay whole on the slab but are arranged anew, and its energy is taken against the layer alone, as its own search arranged it, which needn't be the lowest way. What is added can squeeze the spectators into the rest of a small cell, which can cost more than on a wide face at this coverage. Only a metal atom that is added, bare or in a complex, may bond to spectators, and not if one of its ligands is their like. Any other bond to one counts as another species, and so as another step. Whether such a layer would form, or last at a process's temperature, isn't tested here.", "the_layer_alone_in_rev-vdW-DF2": {"copies_by_their_bonds": {"O to 2 Mo and 1 Si": 14, "O to 1 Mo and 1 Si": 4, "O to 2 Si": 2}, "it_rebuilds_the_face": "It moves atoms of the slab by up to about 1.1 Å."}, "known_errors": ["Against 9 binding energies of H, O and small molecules on Ru, Rh and Ir, derived from measurements, the mean absolute error was 0.33 eV (29% of the mean size) in rev-vdW-DF2, 0.49 (43%) in r²SCAN+rVV10, 0.33 (29%) in optB88-vdW and 0.29 (25%) in RPBE. In rev-vdW-DF2, all of them were too strong. RPBE's error is mostly that of NH₃ and two alkanes, which it binds too weakly or not at all. In rev-vdW-DF2, 7 differences between them of over 0.2 eV (0.61 on average) were 25% off, and 100% had the right sign. So rev-vdW-DF2 missed our pass mark (0.2 eV and 25%, with differences under 50% off and 85% right in sign). Trends between faces are barely tested. No measured case had a halogen, a precursor or a large ligand, or was on Mo or a compound.", "That check is of clean faces. Among spectators only two values were checked, water's binding among O on Ru and CO's barrier to burning among O on Rh (with 0.44 of a layer, against the measured 0.5), and the mean absolute error was 0.18 eV (20% of the mean size) in rev-vdW-DF2, 0.33 (37%) in r²SCAN+rVV10, 0.18 (21%) in optB88-vdW and 0.27 (30%) in RPBE. These are too few for a pass.", "A lower arrangement may exist. A fragment that is no step's reactant has seldom had such a start.", "Of 161 random states and tops on covered faces, a search twice as long from another seed found one lower by over 0.1 eV for 29 (18%), by 1.12 eV at most, and only a higher one for 25. It found one for 1 of the 2 that had none.", "In 14 random cases with no spin in the narrower cells, VASP's r²SCAN+rVV10 gave the saddles' heights over their two ends within 0.008 eV of this program's on average (1.0% of their mean size), and 0.04 eV at worst."], "search": "The learned potential PET-MAD relaxed 112 starts, and then 64 changes to the lowest. The starts brought the free molecule down onto the layer or into a hole in it, or took its poses from the clean face, so a lower form may lie behind a barrier. Some were set aside, as one of the slab's atoms left its site (9 starts); two spectators came within bonding distance (3 starts). Another learned potential relaxed the lowest again. DFT relaxed 5 of the proposed structures.", "reaction": "Si2Cl6(g) → Si2Cl6*", "its_energy_eV": {"covered": {"r²SCAN+rVV10": -0.46, "optB88-vdW": -0.55, "RPBE": 0.22, "signs": "differ, but only by RPBE's"}, "clean": {"rev-vdW-DF2": -0.66, "r²SCAN+rVV10": -0.71, "optB88-vdW": -0.74, "RPBE": 0.93}}, "rise_from_the_clean_face_eV": {"r²SCAN+rVV10": 0.25, "optB88-vdW": 0.19, "RPBE": -0.71, "signs": "differ, but only by RPBE's"}, "in_rev-vdW-DF2": {"bonded": "it lies clear of the slab", "bonded_on_the_clean_face": "Cl to 1 Mo (×3)", "bonds_to_the_slab_Å": "none, and the nearest contact is 3.82 Å", "own_bonds_Å": {"Cl1–Si2": 2.04, "Si2–Cl3": 2.05, "Si2–Cl4": 2.05, "Si2–Si5": 2.34, "Si5–Cl6": 2.05, "Si5–Cl7": 2.05, "Si5–Cl8": 2.05}, "bader_charge_e": 0.02, "bader_charges_e": {"Cl1": -0.71, "Si2": 2.15, "Cl3": -0.71, "Cl4": -0.71, "Si5": 2.15, "Cl6": -0.72, "Cl7": -0.72, "Cl8": -0.72}, "work_function_eV": {"the_layer_alone": 6.16, "with_it": 6.15}, "wavenumbers_cm-1": "8 10 13 19 20 28 30 65 68 118 118 125 163 164 197 198 229 332 438 561 567 575 579 595", "to_the_nearest_spectators_Å": ["Cl3–O(l) 3.31", "Cl1–O(l) 3.39", "Cl1–O(l) 3.43"], "structure_Å": "Cl1 0.00 0.00 3.67; Si2 -1.05 -1.71 4.05; Cl3 -2.90 -1.59 3.17; Cl4 -0.04 -3.34 3.32; Si5 -1.33 -1.97 6.35; Cl6 0.50 -2.11 7.25; Cl7 -2.41 -3.67 6.72; Cl8 -2.34 -0.34 7.09; O(l) -4.10 -3.28 0.59; O(l) 0.68 -0.76 0.43; O(l) -0.18 2.20 1.04"}, "notes": ["Si2Cl6* is bound differently on the clean face (Cl to 1 Mo (×3)), so the two faces' values are of unlike states."], "notes_on_the_results": {"doubts": ["Si2Cl6*, with the layer, moves an atom of the slab by about 1.66 Å, so it doesn't simply lie on the face as that was cut."]}, "run_times": ["a search for a fragment's layers with the learned potential PET-MAD (104 atoms): 3,660 s on 16 vCPUs (AMD EPYC).", "anneals by molecular dynamics, and relaxations with a learned potential, and not DFT (92 atoms): 104 s on one shared H100.", "relaxations with a learned potential, and not DFT, 2 runs (92 to 100 atoms): 1 to 2 s each on one shared H100.", "rev-vdW-DF2 relaxation of a slab in our DFT code, 10 runs (92 to 100 atoms): 96 to 467 s each on 16 vCPUs (AMD EPYC, Intel Xeon).", "rev-vdW-DF2 single point on a slab in our DFT code, with a search for lower electronic states, 6 runs (92 to 100 atoms): 25 to 1,248 s each on 16 vCPUs (AMD EPYC, Intel Xeon).", "a search for a fragment's poses with the learned potential PET-MAD (80 atoms): 651 s on 16 vCPUs (AMD EPYC).", "a search for a fragment's poses among spectators with the learned potential PET-MAD (100 atoms): 1,160 s on 16 vCPUs (Intel Xeon).", "r²SCAN+rVV10 single point on a slab in our DFT code, with a search for lower electronic states, 3 runs (92 to 100 atoms): 243 to 470 s each on 16 vCPUs (AMD EPYC, Intel Xeon).", "optB88-vdW single point on a slab in our DFT code, with a search for lower electronic states, 3 runs (92 to 100 atoms): 161 to 407 s each on 16 vCPUs (Intel Xeon).", "RPBE single point on a slab in our DFT code, with a search for lower electronic states, 3 runs (92 to 100 atoms): 47 to 198 s each on 16 vCPUs (AMD EPYC, Intel Xeon).", "rev-vdW-DF2 force constants of an adsorbate by finite differences in our DFT code, 2 runs (100 atoms): 446 to 1,871 s each on 16 vCPUs (AMD EPYC, Intel Xeon)."]}